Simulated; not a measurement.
{"formula": "Cs3NaNp2Se6", "space_group": "C2/m", "property": "altermagnetism and spin splitting", "method": {"name": "r²SCAN+rVV10", "program": "dft", "known_error": "Its classing of a given order agreed with a second analysis for all 137 antiferromagnets in our tests, so it is as sure as the calculated order and structure."}, "notes": ["These values belong to the calculated collinear order, which may well not be the real one, and another order would have others.", "In the calculated order, spins are opposed in half of the Np–Np pairs at 4.28 Å and in all at 4.31 Å. The real crystal's pattern can be another.", "The values leave out spin–orbit coupling.", "The remaining notes are on the crystal's structure and ground state.", "A partly filled 5f shell has several states in r²SCAN, and a calculation can end in one that is up to 0.1 eV per atom above the lowest, with another gap and another ranking of the magnetic orders.", "The moments on neptunium are the spins alone, without the orbital moment, which opposes the spin and is usually as large or larger. The real moments on neptunium, and their order, may be quite different, or they may vanish.", "r²SCAN puts the filled 5f levels of neptunium too high and the empty ones too low, so the real gap may be much wider than r²SCAN's.", "With spin–orbit coupling a gap in r²SCAN+rVV10 is usually too narrow, so it needn't be nearer the real one than the gap without.", "r²SCAN+rVV10 can choose the wrong magnetic order, or give one to a crystal that really has none."], "caution": "The crystal's structure or ground state is in some doubt; see the notes after the results.", "values": {"is_altermagnet": false, "largest_spin_moment_within_a_sphere_μB": 3.06}, "structure": {"cell": {"a": 7.426, "b": 12.865, "c": 8.618, "beta": 106.46}, "sites": [["Cs", "2a", 0, 0, 0], ["Cs", "4g", 0, 0.3451, 0], ["Na", "2d", 0, 0.5, 0.5], ["Np", "4h", 0, 0.1675, 0.5], ["Se", "4i", 0.205, 0, 0.6823], ["Se", "8j", 0.2425, 0.3204, 0.6899]], "relaxed_in": "r²SCAN+rVV10", "starting_structure": "a calculated one from the Alexandria database"}, "ground_state": {"method": "r²SCAN+rVV10", "program": "dft", "energy_above_hull_meV_per_atom": 0, "magnetic_order": "antiferromagnetic"}, "notes_on_the_results": {"notes": ["It isn't an altermagnet, since a translation takes one spin's atoms to the other's, which makes the two spins' bands the same at every k-point. None of the orders that were searched is one.", "The remaining notes are on the crystal's structure and ground state.", "The ground state's band edges weren't searched for again with spin–orbit coupling, so its gap with that may be too wide."]}}